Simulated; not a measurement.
{"formula": "AgCd2GaSe4", "space_group": "I-42m", "property": "self-trapping of a carrier as a small polaron", "of": {"carrier": "electron"}, "method": {"name": "r²SCAN+rVV10 supercell at one k-point, searched from several distortions in PBEsol, with the carrier's self-interaction avoided by taking its energy from an orbital of the distorted, neutral cell and its forces from a run with a twentieth of it", "program": "VASP 6.6.1, with our DFT code for the permittivities", "known_error": "In 34 cases in oxides and halides, of which only three were free holes, it agreed with measurement on whether a carrier traps itself."}, "notes": ["A starting distortion around a single atom was calculated for Ga and Cd, and for no other element.", "The remaining notes are on the crystal's structure and ground state.", "r²SCAN+rVV10 puts Cu's and Ag's filled d levels too high, so such a compound's gap is typically 0.6 to 1.1 eV too narrow, and can close."], "values": {"trapping_energy_eV": 0.0}, "structure": {"cell": {"a": 6.053, "c": 11.533}, "sites": [["Ag", "2a", 0, 0, 0], ["Cd", "4d", 0, 0.5, 0.25], ["Ga", "2b", 0, 0, 0.5], ["Se", "8i", 0.2334, 0.2334, 0.383]], "relaxed_in": "r²SCAN+rVV10", "starting_structure": "a calculated one from the Alexandria database"}, "ground_state": {"method": "r²SCAN+rVV10", "program": "our DFT code", "energy_above_hull_meV_per_atom": 2, "magnetic_order": "none"}, "notes_on_the_results": {"notes": ["The supercell has 48 atoms, and its images lie 11.2 Å apart. In that cell, at one mean-value k-point, away from Γ, VASP relaxed two starting distortions with PBEsol, in which none bound the electron, and then the likeliest of them with r²SCAN+rVV10. In r²SCAN+rVV10, at that k-point, the undistorted cell's lowest empty orbital is 55% on Se, 20% on Cd, 15% on Ga and 10% on Ag, counting only what lies within spheres about the atoms, which would miss much of it if it is s-like.", "No self-trapped electron was found. From the likeliest starting structure it spread too far to count as localised in both functionals, even when the forces that it exerts on the atoms were artificially increased. So the trapping energy is given as 0. A large polaron, wider than the cell, isn't ruled out."]}, "run_times": {"this_property": ["Our DFT code, r²SCAN single point, 2 runs (8 atoms): 9 s (75 k-points) and 14 s (200 k-points) on 4 vCPUs (AMD EPYC).", "Our DFT code, r²SCAN single point with band energies, 2 runs (8 atoms, 5×5×5 k-mesh): 10 s (bands at 3 k-points) and 25 s (bands at 70 k-points) on 4 vCPUs (AMD EPYC).", "Our DFT code, r²SCAN DFPT Γ-point phonons, permittivity and Born charges with their ground state (8 atoms, 5×5×5 k-mesh, further k-points of its own for the field's response): 67 s on 16 vCPUs (AMD EPYC).", "pydefect, finite-size charge corrections: 2 s on 4 vCPUs (AMD EPYC)."]}}